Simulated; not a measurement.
{"formula": "NiRh4Al5", "space_group": "P4/mmm", "property": "electric field gradients and quadrupole couplings", "method": {"name": "r²SCAN", "program": "our DFT code", "known_error": "In our tests on 74 crystals, 83 quadrupole couplings of various elements lay typically 10% from the measured ones, and within 25% four times in five, though small ones can be far off."}, "notes": ["The gradients are for atoms at rest. Vzz is the tensor's principal value of largest size. A coupling is the size of eQVzz/h, for the isotope's tabulated quadrupole moment Q (Stone, IAEA, INDC(NDS)-0833, 2021). A site's number counts its element's sites in the structure's order.", "The gradient at Ni is less sure than the known error says. In our repeats of gradients over 0.3 × 10²¹ V/m² that passed our other checks, our DFT code's and VASP's sizes differed by over a quarter at 17 of 48 sites of Ni and 12 of 44 of Ir, against 4% of all others."], "caution": "Some of these results are doubtful; see the notes after them.", "structure": {"cell": {"a": 2.971, "c": 14.651}, "sites": [["Ni", "1a", 0, 0, 0], ["Rh", "2g", 0, 0, 0.1943], ["Rh", "2g", 0, 0, 0.3981], ["Al", "1d", 0.5, 0.5, 0.5], ["Al", "2h", 0.5, 0.5, 0.0925], ["Al", "2h", 0.5, 0.5, 0.2958]], "relaxed_in": "r²SCAN", "starting_structure": "a calculated one from the Alexandria database"}, "values": {"sites": {"Ni": {"Vzz_1e21_V_per_m2": 1.3, "asymmetry": 0.0, "isotope": "61Ni", "quadrupole_coupling_size_MHz": 5.1, "highest_NQR_line_MHz": 2.55}, "Rh1": {"Vzz_1e21_V_per_m2": 0.89, "asymmetry": 0.0}, "Rh2": {"Vzz_1e21_V_per_m2": null}, "Al1": {"Vzz_1e21_V_per_m2": -0.01}, "Al2": {"Vzz_1e21_V_per_m2": -0.18, "asymmetry": 0.0, "Vzz_axis": "along c (towards a neighbouring Al)", "isotope": "27Al", "quadrupole_coupling_size_MHz": 0.637, "highest_NQR_line_MHz": 0.191}, "Al3": {"Vzz_1e21_V_per_m2": -0.04}}}, "ground_state": {"method": "r²SCAN", "program": "our DFT code", "energy_above_hull_meV_per_atom": 11, "magnetic_order": "none"}, "notes_on_the_results": {"notes": ["In 10²¹ V/m², Vzz comes out as +0.18 (asymmetry 0.00) at Rh2. That isn't given as a value, since it changes much with the k-points.", "At Al1, a coarser mesh of k-points changes the gradient by 60%.", "At Al2, a coarser mesh of k-points changes the gradient by 5%.", "At Al3, a coarser mesh of k-points changes the gradient by 14%.", "By Löwdin's projections, Al1's p orbital along the axis of Vzz holds 0.72 electrons, and the two across it 0.72 each on average; Al2's p orbital along the axis of Vzz holds 0.78 electrons, and the two across it 0.78 each on average; Al3's p orbital along the axis of Vzz holds 0.72 electrons, and the two across it 0.72 each on average. These counts move charge from anions to cations, so they compare only between sites with like neighbours, and to about 0.03 electron. In our tests an imbalance of under 0.2 electron followed the gradient poorly.", "At Ni and Rh1, a coarser mesh of k-points may change the gradient by up to a quarter, or by 0.04 × 10²¹ V/m² where it is small.", "At Al1 the asymmetry comes out as 0.00, with Vzz along c, and 27Al's coupling and highest NQR line as 0.05 and 0.015 MHz. Only Vzz is given as a value, and it shows only that the gradient is near zero, since in a metal so small a one may be mostly the k-mesh's noise.", "At Al3 the asymmetry comes out as 0.00, with Vzz along c, and 27Al's coupling and highest NQR line as 0.134 and 0.04 MHz. Only Vzz is given as a value, and it shows only that the gradient is near zero, since in a metal so small a one may be mostly the k-mesh's noise."]}, "run_times": {"this_property": ["Our DFT code, r²SCAN single point with electric field gradients (10 atoms, 3,136 k-points): 18 s on 16 vCPUs (AMD EPYC).", "Our DFT code, r²SCAN single point with electric field gradients (10 atoms, 1,350 k-points): 35 s on 4 vCPUs (AMD EPYC).", "Our DFT code, r²SCAN single point (10 atoms, 676 k-points): 24 s on 4 vCPUs (AMD EPYC).", "Together these used 8.7 vCPU-minutes."]}}